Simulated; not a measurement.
{"formula": "BaCu2Si2O7", "space_group": "Pnma", "property": "electronic permittivity and Born charges", "method": {"name": "HSE06 perturbation theory, with the ions held, on the structure from r²SCAN, in its magnetic order", "program": "dft", "known_error": "In our tests of HSE06 on 15 magnetic insulators, beside four in which it gave no value or didn't finish, the electronic permittivity was typically 6% from the measured one, and no crystal's mean error was much over 10%, except in two compounds of Eu, whose values were 20 and 51% too high."}, "notes": ["The indices and the reflectance, at normal incidence, hold well below the gap and above the vibrations, and the polarisability is by Clausius and Mossotti's relation. A single permittivity is a mean over directions, and the single index and the reflectance follow from the mean electronic permittivity. The principal indices are listed lowest first, and the birefringence is their spread.", "Tensors have x along a and y in the plane of a and b, and a Born tensor is that of the atom at its site's listed position, with a row for each direction of the field. An element's sites are numbered in the structure's order.", "The structure's stability wasn't tested in HSE06.", "The remaining notes are on the crystal's structure and ground state.", "r²SCAN can choose the wrong magnetic order, or give one to a crystal that really has none."], "caution": "The crystal's structure or ground state is in some doubt; see the notes after the results.", "structure": {"cell": {"a": 6.854, "b": 13.147, "c": 6.939}, "sites": [["Ba", "4c", 0.0108, 0.25, 0.0393], ["Cu", "8d", 0.2241, 0.5037, 0.7882], ["Si", "8d", 0.0002, 0.634, 0.4774], ["O", "4c", 0.4044, 0.25, 0.9894], ["O", "8d", 0.0729, 0.1162, 0.7412], ["O", "8d", 0.1695, 0.1332, 0.3596], ["O", "8d", 0.1818, 0.5575, 0.5294]], "relaxed_in": "r²SCAN", "starting_structure": "a measured one from the Crystallography Open Database"}, "values": {"electronic_permittivity": 3.15, "refractive_index": 1.78, "principal_refractive_indices": [1.732, 1.788, 1.806], "birefringence": 0.074, "reflectance_below_the_gap": 0.078, "electronic_polarisability_Å3_per_formula_unit": 15.6, "electronic_permittivity_tensor": [[3.0, 0, 0], [0, 3.2, 0], [0, 0, 3.26]], "born_charges_e": [{"site": "Ba", "mean": 2.77, "tensor": [[2.78, 0, -0.15], [0, 2.74, 0], [-0.14, 0, 2.78]]}, {"site": "Cu", "mean": 1.83, "tensor": [[1.47, 0.32, 0.69], [0.36, 1.91, -0.1], [0.71, -0.15, 2.1]]}, {"site": "Si", "mean": 3.24, "tensor": [[3.13, -0.2, 0.02], [0.26, 3.54, 0.17], [-0.1, 0.13, 3.03]]}, {"site": "O1", "mean": -2.05, "tensor": [[-1.74, 0, 0.08], [0, -3.13, 0], [0.01, 0, -1.27]]}, {"site": "O2", "mean": -1.83, "tensor": [[-1.57, 0.25, -0.35], [0.32, -1.79, 0.09], [-0.35, 0.03, -2.13]]}, {"site": "O3", "mean": -1.82, "tensor": [[-1.86, 0.07, 0.38], [0.22, -1.83, -0.13], [0.45, -0.09, -1.75]]}, {"site": "O4", "mean": -1.78, "tensor": [[-1.7, 0.48, -0.11], [0.35, -1.63, 0.06], [-0.05, 0.08, -2.01]]}]}, "ground_state": {"method": "r²SCAN", "program": "dft", "energy_above_hull_meV_per_atom": 6, "magnetic_order": "antiferromagnetic"}, "notes_on_the_results": {"notes": ["The remaining notes are on the crystal's structure and ground state.", "Without a U, the gap in r²SCAN of a compound with moments on an open d shell can be several times too narrow."]}, "run_times": {"this_property": ["HSE06 single point (48 atoms, 8 k-points, spin-polarised): 90 s on 16 vCPUs (AMD EPYC).", "HSE06 DFPT permittivity and Born charges with their ground state (48 atoms, 8 k-points, further k-points of its own for the field's response, spin-polarised): 26 min on 32 vCPUs (Intel Xeon).", "Together these used 14 vCPU-hours."]}}